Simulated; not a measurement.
{"formula": "C3H14N2O11S2U", "space_group": "P-1", "property": "effective masses", "method": {"name": "r²SCAN+rVV10 without spin–orbit coupling or phonons, as the bare bands' conductivity masses, averaged over each edge's carriers at 300 K", "program": "The DFT code and BoltzTraP2 26.3.1"}, "notes": ["A carrier's mass is the harmonic mean over directions.", "The distance to the next band is the least at one k-point, among the states within 0.1 eV of the edge.", "Values are capped at 50 mₑ. A heavier mass is only rough, and the interpolation's noise can make it far too light.", "In reality an actinide's 5f bands are much changed by spin–orbit coupling and by correlation, which are left out, so the figures for any edge that is made of them are only a rough guide.", "Coordinates of k are in the reciprocal axes of the conventional cell.", "The remaining notes are on the crystal's structure and ground state.", "Where empty 5f levels set the gap, that in r²SCAN+rVV10 can be far narrower than a hybrid functional's, and we haven't tested it against measurement.", "With spin–orbit coupling a gap in r²SCAN+rVV10 is usually too narrow, so it needn't be nearer the real one than the gap without."], "caution": "Some of these results are doubtful; see the notes after them.", "values": {"electron_mass_mₑ": "over 50", "electron_masses_by_direction_mₑ": {"at 3° from c": "over 50", "along b": "over 50", "normal to the bc plane": "over 50"}, "electron_density_of_states_mass_mₑ": 45, "effective_density_of_conduction_states_at_300_K_per_cm3": 7.7e+21, "conduction_bottom_at": "zone-boundary point k = (0.5, 0, 0)", "distance_to_the_next_conduction_band_eV": 0.0, "hole_mass_mₑ": 9.5, "hole_masses_by_direction_mₑ": {"at 2° from c": 3.7, "at 12° from [110]": 40, "at 11° from [1−10]": "over 50"}, "hole_density_of_states_mass_mₑ": 9.2, "effective_density_of_valence_states_at_300_K_per_cm3": 7e+20, "valence_top_at": "zone-boundary point k = (0.5, 0, 0)", "distance_to_the_next_valence_band_eV": 0.0}, "structure": {"cell": {"a": 7.299, "b": 7.277, "c": 11.662, "alpha": 92.9, "beta": 106.6, "gamma": 93.25}, "sites": [["N", "2i", 0.0993, 0.2165, 0.4087], ["N", "2i", 0.1106, 0.6986, 0.9171], ["H", "2i", 0.0225, 0.4361, 0.6535], ["H", "2i", 0.0241, 0.8029, 0.5651], ["H", "2i", 0.0141, 0.0582, 0.2451], ["H", "2i", -0.0187, 0.6722, 0.9354], ["H", "2i", 0.1241, 0.5676, 0.2493], ["H", "2i", 0.1172, 0.3754, 0.8006], ["H", "2i", 0.158, 0.8351, 0.9465], ["H", "2i", 0.1716, 0.3404, 0.4469], ["H", "2i", 0.1809, 0.1103, 0.4447], ["H", "2i", 0.208, 0.6138, 0.9647], ["H", "2i", 0.1995, 0.2338, 0.259], ["H", "2i", 0.223, 0.7042, 0.7719], ["H", "2i", 0.4334, 0.507, 0.6664], ["H", "2i", 0.4428, 0.4663, 0.1928], ["U", "2i", 0.4898, 0.122, 0.7534], ["C", "2i", 0.0207, 0.4667, 0.7456], ["C", "2i", 0.0626, 0.2011, 0.2761], ["C", "2i", 0.0836, 0.6671, 0.7849], ["O", "2i", 0.1868, 0.0734, 0.9576], ["O", "2i", 0.1947, 0.8655, 0.4743], ["O", "2i", 0.2364, 0.0922, 0.6943], ["O", "2i", 0.2575, 0.8425, 0.1863], ["O", "2i", 0.2763, 0.3716, 0.0654], ["O", "2i", 0.3161, 0.5689, 0.5247], ["O", "2i", 0.4595, 0.2629, 0.9359], ["O", "2i", 0.4863, 0.125, 0.1203], ["O", "2i", 0.4888, 0.7851, 0.4329], ["O", "2i", 0.4662, 0.452, 0.7443], ["O", "2i", 0.4896, 0.8423, 0.6361], ["S", "2i", 0.3466, 0.2048, 0.0181], ["S", "2i", 0.3669, 0.7647, 0.5152]], "relaxed_in": "r²SCAN+rVV10", "starting_structure": "a measured one from the Crystallography Open Database"}, "ground_state": {"method": "r²SCAN+rVV10", "program": "dft", "energy_above_hull_meV_per_atom": 71, "magnetic_order": "none"}, "notes_on_the_results": {"notes": ["Electrons, whose edge lies at the zone-boundary point k = (0.5, 0, 0): 410 mₑ at 3° from c, 1800 along b and 74000 normal to the bc plane, with a harmonic mean of 1000. Their density-of-states mass, with all bands and valleys, is 45.3 mₑ. Two bands meet at the edge, to within 5 meV.", "Holes, whose edge lies at the zone-boundary point k = (0.5, 0, 0): 3.66 mₑ at 2° from c, 40.1 at 12° from [110] and 56 at 11° from [1−10], with a harmonic mean of 9.50. Their density-of-states mass, with all bands and valleys, is 9.18 mₑ. At the edge's own wavevector, the next band lies 0.16 eV lower. Among the states within 0.1 eV of the edge, that vertical distance falls to zero.", "With spin–orbit coupling the conduction bottom is at Γ, so the electrons' masses may differ from these."], "on_the_method": {"known_error": "We have no test on bands as narrow as its electrons' and holes', whose masses depend strongly on the functional, and whose real carriers often hop as small polarons."}}, "run_times": {"this_property": ["r²SCAN+rVV10 single point with band energies, 6 runs (66 atoms, 24 k-points): from 16 s (bands at 1 k-point) to 81 s (bands at 320 k-points) on 16 vCPUs (AMD EPYC), summing to 5.0 min.", "BoltzTraP2, band interpolation and Boltzmann transport (66 atoms, 19 bands, 570 irreducible k-points): 8 s on 4 vCPUs (Intel Xeon).", "Together these used 80 vCPU-minutes."]}}